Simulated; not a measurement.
{"formula": "TaCoAu", "space_group": "I4mm", "property": "orbital make-up of the electronic states", "method": {"name": "r²SCAN, with Löwdin's projections of the states", "program": "our DFT code", "known_error": "In our tests on 61 crystals, our DFT code and VASP agreed within 0.05 eV on a centre and 1 point on a share nine times in ten, but another choice of orbitals often changes a share by 10 to 60% of itself, and typically moves a centre by 0.1 eV, or by 0.3 for an early metal's d and 0.7 for a metal's p."}, "notes": ["Our DFT code projects the states on free atoms' orbitals, made orthogonal by Löwdin's method, and our own script averages over energy, so counts and shares are approximate.", "A shell's centre is the mean energy of the middle 80% of its filled states, over all its element's atoms, and its marks are the means around their 10% and 90% points. Its count includes its share of the bonds, so a formally empty shell has one too.", "Energies are from the Fermi level, and states are counted down to −12 eV, or −17 for Ta 5d. A shell may have gaps between its marks, so its centre is a mean and needn't be a level. Weight in a distant band can pull a mark far out, and the centre too.", "Densities of states are of both spins, and are converged to about 5%, except beside narrow peaks and in dips. Those at the Fermi level are averaged over about 0.1 eV, so beside a steep edge they take in its tail.", "The rest of the states lies in shells that aren't named, such as most elements' outer s, or in no orbital, as between the atoms. Most metals' empty p shells aren't projected on, so their neighbours' counts and shares take in part of that weight.", "These states are calculated without spin–orbit coupling, which would split Au 5d and Ta 5d.", "The remaining notes are on the crystal's structure and ground state.", "r²SCAN puts the magnetic metals Cr, Fe and Co too low in energy beside many of their compounds, so one that has been made can seem unstable, most of all where that element is among its competing phases.", "r²SCAN can give a metal moments that are too large, or that the real one lacks, and can choose the wrong order."], "caution": "The crystal's structure or ground state is in some doubt; see the notes after the results.", "values": {"filled_shells": {"Ta 5d": {"electrons_per_atom": 4.1, "centre_eV": -3.07, "lower_mark_eV": -6.6, "upper_mark_eV": -0.8}, "Co 3d": {"electrons_per_atom": 7.8, "centre_eV": -2.15, "lower_mark_eV": -4.0, "upper_mark_eV": -0.9}, "Au 5d": {"electrons_per_atom": 9.5, "centre_eV": -5.77, "lower_mark_eV": -6.8, "upper_mark_eV": -3.3}}, "states_at_the_fermi_level_per_eV_per_atom": 0.19, "mean_states_per_eV_per_atom_in_ranges_from_the_fermi_level": {"−1.5 to 0 eV": 0.85, "−0.3 to 0 eV": 0.22, "0 to 0.3 eV": 0.2, "0 to 1.5 eV": 0.71}, "shares_at_the_fermi_level_percent": {"Ta 5d": 54, "Co 3d": 28, "Au 5d": 5, "the rest": 13}, "states_at_the_fermi_level_per_eV_per_atom_of_its_element": {"Ta 5d": 0.3, "Co 3d": 0.15, "Au 5d": 0.029}}, "structure": {"cell": {"a": 3.257, "c": 8.584}, "sites": [["Ta", "2a", 0, 0, 0], ["Co", "2a", 0, 0, 0.3576], ["Au", "2a", 0, 0, 0.6837]], "relaxed_in": "r²SCAN", "starting_structure": "a calculated one from the Alexandria database"}, "ground_state": {"method": "r²SCAN", "program": "our DFT code", "energy_above_hull_meV_per_atom": 43, "magnetic_order": "antiferromagnetic"}, "notes_on_the_results": {"notes": ["Within 1.5 eV of the Fermi level the density of states, per eV and atom and averaged over about 0.1 eV, is highest (1.47) at the upper end of that range. Within 1.5 eV of the Fermi level it is lowest (0.17) at −0.05 eV.", "The remaining notes are on the crystal's structure and ground state.", "In its magnetic order, a distortion strains the crystal by up to 2.1%, which is averaged out in the structure that is given."]}, "run_times": {"this_property": ["Our DFT code, r²SCAN single point with density of states (6 atoms, 864 k-points, 5,324-point k-mesh for the density of states, spin-polarised): 88 s on 16 vCPUs (AMD EPYC)."]}}